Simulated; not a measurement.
{"title": "Diffusion of Y through Ru, by vacancies", "series": ["Guests in Ru, on the host's site", "Y in elemental metals, on the host's site"], "method": "Plane-wave PAW DFT in our DFT code, in a neutral periodic cell of the ideal crystal, of fixed size, at 0 K, with no zero-point energy or spin–orbit coupling. The learned potential PET-OMat-S 1.0 proposed starting structures, and gives none of the values. r²SCAN relaxed them with quicker settings: a 3×3×2 k-mesh, a smearing of 0.2 eV, coarser grids, larger cores for a host's late metals, and plane waves that fade out around 390 eV. r²SCAN's energies are single points at those structures, on a 6×6×5 mesh (interpolated from a coarser one) with that cutoff at 450 eV and a search for lower electronic and magnetic states, and are extrapolated from a smearing of 0.1 eV to none. PBEsol, RPBE and optB86b-vdW gave single points on the coarse mesh, with spin only where r²SCAN has moments and with those structures stretched to each one's own lattice, and take r²SCAN's correction for the mesh.", "search": "The potential found 7 forms and tried 36 paths between them. r²SCAN then made 8 relaxations, screened the saddles that could matter by single points, and made 7 climbing-image elastic bands, from bent starts. No saddle's vibrations were calculated. The search allows one vacancy, within 4.8 Å of the guest, and at most one host atom on a wrong site, so it leaves out clusters of vacancies. This is diffusion through the perfect lattice, while in a real film grain boundaries are often much faster.", "definitions": "The migration barrier is the highest saddle of the lowest path found on which the guest can travel without end, over the defect's lowest form. The pair has to travel as a whole, so the vacancy must also get round the guest, or leave it and come back. A binding energy is positive where the two attract. The activation energies are the highest saddle over the lone guest on its site, with and without the cost of making the vacancy, and hold at low temperature while few guests are paired. But where a vacancy costs less than the binding energy, most guests on these sites are paired in equilibrium, so the one with equilibrium vacancies counts from the pair, and equals the migration barrier. Clusters aren't allowed for. A guest that prefers another sort of site has to pay that difference too. A removed host atom joins the host. A relaxation volume is by how much the defect would swell the crystal at a fixed shape (which the bulk modulus also assumes), and directions are on the conventional cell's three axes.", "known_errors": "Against measurements, the main method's activation energies were 7% off on average (0.23 eV, and at worst 32% too low, for Pt in Pt) for self-diffusion in 9 metals, and 6% off on average (0.22 eV, and at worst 17% too high, for Al in Zr) for 14 solutes in Ni, W, Ti and Zr. Differences between guests in one host were off by 0.28 eV, which is 74% of their mean size, and 10 of the 11 over 0.3 eV had the right sign. That misses our mark for the differences. The barrier wasn't checked apart from the other terms. In tests, a final mesh 1.6 times as dense moved 9 barriers by 0.01 eV on average (0.4% of their size, and 0.03 eV at most), and 21 vacancies' formation energies by 0.03 eV on average (1.4% of their size, and 0.13 eV at most). Cells of twice the size moved 14 barriers by 0.09 eV on average (3.0% of their size, and 0.39 eV at most), and 12 vacancies' formation energies by 0.07 eV on average (2.3% of their size, and 0.29 eV at most). VASP in our DFT code's place moved 7 barriers by 0.01 eV on average (0.3% of their size, and 0.02 eV at most), and 4 vacancies' formation energies by 0.01 eV on average (0.3% of their size, and 0.02 eV at most). The search can miss a lower path or form. Of 53 routes that a test searched again, twice as hard and with other potentials, 4 ended with a saddle or a resting form over 0.1 eV lower, and 2 with one that much higher, by up to 23% of the barrier. Binding energies are less sure in proportion. The denser mesh moved 7 of them by 0.03 eV on average (9% of their size, and 0.06 eV at most), and the larger cells moved 10 by 0.04 eV (10%, and 0.14 eV at most).", "host": {"name": "Ru", "structure": "hexagonal close-packed", "space_group": "P6_3/mmc (194)", "r²SCAN lattice constants, Å": [2.704, 2.704, 4.263], "r²SCAN bulk modulus, GPa": 338, "supercell": "96 sites, at least 10.82 Å from their images"}, "values": {"migration barrier, eV": {"r²SCAN": 2.36, "PBEsol": 2.44, "RPBE": 2.16, "optB86b-vdW": 2.31}, "vacancy's formation energy, eV": {"r²SCAN": 2.82, "PBEsol": 3.04, "RPBE": 2.65, "optB86b-vdW": 2.93}, "activation energy with equilibrium vacancies, eV": {"r²SCAN": 4.25, "PBEsol": 4.53, "RPBE": 3.93, "optB86b-vdW": 4.34}, "binding energy of the lowest pair, eV": {"r²SCAN": 0.93, "PBEsol": 0.95, "RPBE": 0.88, "optB86b-vdW": 0.9}, "activation energy at a fixed concentration of vacancies, eV": {"r²SCAN": 1.44, "PBEsol": 1.49, "RPBE": 1.28, "optB86b-vdW": 1.4}, "r²SCAN binding energy of a pair 4.68 Å apart, partly with the quicker settings, eV": 0.03, "directions": "That barrier is for travel within the (0 0 1) plane or any equivalent. A vacancy that goes further than 4.8 Å from the guest wasn't tried, and might open more directions at that barrier.", "migration barrier in all three dimensions (an upper bound), eV": {"r²SCAN": 2.37, "PBEsol": 2.46, "RPBE": 2.18, "optB86b-vdW": 2.31}, "agreement": "r²SCAN, PBEsol, RPBE and optB86b-vdW put the migration barrier from 2.16 to 2.44 eV, a spread of 12% of r²SCAN's value."}, "rates": {"about": "Each is log₁₀ of a rate in s⁻¹, as ν exp(−E/kT) with that functional's energy. ν is 4.1 THz, the frequency in a sine-shaped well of the limiting hop's r²SCAN height, length and mass. That leaves out the entropy and the number of equivalent hops, which can add two or more decades, and an error of 0.1 eV is 0.75 decades at 400 °C.", "one pair's passages over the highest saddle": {"100 °C": {"r²SCAN": -19.3, "PBEsol": -20.3, "RPBE": -16.6, "optB86b-vdW": -18.5}, "400 °C": {"r²SCAN": -5.1, "PBEsol": -5.6, "RPBE": -3.6, "optB86b-vdW": -4.7}, "800 °C": {"r²SCAN": 1.5, "PBEsol": 1.2, "RPBE": 2.5, "optB86b-vdW": 1.8}}, "one guest atom's, with equilibrium vacancies": {"100 °C": {"r²SCAN": -44.8, "PBEsol": -48.6, "RPBE": -40.5, "optB86b-vdW": -46.0}, "400 °C": {"r²SCAN": -19.2, "PBEsol": -21.3, "RPBE": -16.8, "optB86b-vdW": -19.9}, "800 °C": {"r²SCAN": -7.4, "PBEsol": -8.7, "RPBE": -5.9, "optB86b-vdW": -7.8}}}, "the lowest form, in r²SCAN": {"form": "The guest is on a site of Ru, 0.55 Å from its centre. Empty site: Ru (2.1 Å from the guest).", "guest's nearest atoms' distances, Å": {"Ru": [2.61, 2.61, 2.63, 2.63, 2.83, 2.83, 2.92, 3.04, 3.04, 3.11, 3.11, 3.4]}, "guest's Bader charge, e": 1.51, "guest's Bader volume, Å³": 12.7, "guest's moment, μB": 0.0, "relaxation volume, Å³": 5.1, "atoms around the guest (x y z from it, Å)": "Ru -1.77 -0.64 1.81; Ru -0.33 1.86 1.81; Ru 2.58 0.16 -0.52; Ru 1.15 -2.31 -0.52; Ru 1.12 2.57 -0.45; Ru -1.66 -2.25 -0.45; Ru 1.11 -0.64 -2.62; Ru -1.64 2.53 -0.45; Ru -3.01 0.16 -0.45; Ru -0.26 1.71 -2.58; Ru -1.61 -0.63 -2.58; Ru 2.41 1.72 1.68; Ru -0.28 -2.94 1.68"}, "the highest saddle, in r²SCAN": {"on a hop in which": "an atom of Ru moves 2.59 Å", "that atom's nearest atoms' distances, Å": {"Ru": [2.4, 2.44, 2.44, 2.55, 2.83, 2.83, 2.91, 2.91]}, "guest's nearest atoms' distances, Å": {"Ru": [2.65, 2.65, 2.71, 2.74, 2.75, 2.75, 2.87, 2.87, 2.91, 2.96, 3.05, 3.21]}, "guest's Bader charge, e": 1.5, "guest's Bader volume, Å³": 12.2, "guest's moment, μB": 0.0, "relaxation volume, Å³": 7.9, "atoms around the guest (x y z from it, Å)": "Ru 0.21 1.42 -2.23; Ru 0.21 1.42 2.23; Ru -2.69 -0.35 0.00; Ru 1.79 2.07 0.00; Ru -1.22 -1.08 -2.21; Ru -1.22 -1.08 2.21; Ru 1.54 -1.05 -2.19; Ru 1.54 -1.05 2.19; Ru -1.19 -2.65 0.00; Ru 2.95 -0.30 0.00; Ru 1.54 -2.63 0.00; Ru -0.33 3.20 0.00; Ru -2.46 1.28 -2.11; Ru -2.46 1.28 2.11"}, "path": {"about": "Energies here are r²SCAN's with the quicker settings, over form A, which is the lowest with the final ones. These hops can be repeated without end, and each round advances the guest by 2.34 Å along [2 1 0] on average.", "forms": {"A": {"energy, eV": 0.0, "form": "The guest is on a site of Ru, 0.55 Å from its centre. Empty site: Ru (2.1 Å from the guest)."}, "B": {"energy, eV": 0.21, "form": "The guest is on a site of Ru, 0.4 Å from its centre. Empty site: Ru (2.3 Å from the guest)."}, "C": {"energy, eV": 0.89, "form": "The guest is on a site of Ru, 0.02 Å from its centre. Empty site: Ru (4.7 Å from the guest)."}, "D": {"energy, eV": 0.9, "form": "The guest is on a site of Ru, 0.02 Å from its centre. Empty site: Ru (4.7 Å from the guest)."}}, "hops": [{"from": "B", "to": "C", "in which": "an atom of Ru moves 2.59 Å", "top, eV": 2.53}, {"from": "C", "to": "B", "in which": "an atom of Ru moves 2.59 Å", "top, eV": 2.53}, {"from": "B", "to": "D", "in which": "an atom of Ru moves 2.58 Å", "top, eV": 2.53}, {"from": "D", "to": "B", "in which": "an atom of Ru moves 2.58 Å", "top, eV": 2.53}, {"from": "B", "to": "B", "in which": "the guest moves 1.97 Å", "top, eV": null, "note": "Its top wasn't converged in DFT, but was judged to lie below the highest."}]}, "run_times": ["r²SCAN relaxation of the perfect supercell, in our DFT code (96 atoms): 94 s on 16 vCPUs (AMD EPYC).", "r²SCAN single points at the full cutoff, on the fine mesh with a search for lower electronic states, and on the coarse mesh, in our DFT code, 2 runs (95 to 96 atoms): 882 to 1,475 s each on 16 vCPUs (AMD EPYC).", "single points in PBEsol, RPBE, optB86b-vdW, in our DFT code, 2 runs (95 to 96 atoms): 179 to 190 s each on 8 vCPUs (AMD EPYC).", "relaxations of a reference crystal or molecule in each functional, in our DFT code, 4 runs (2 atoms): 6 to 14 s each on 8 vCPUs (AMD EPYC).", "a search for forms and paths with the learned potential PET-OMat-S 1.0, which only proposes structures (95 atoms): 229 s on 8 vCPUs (AMD EPYC).", "a stretch of the search for the lowest path, which is many r²SCAN relaxations and elastic bands, in our DFT code (95 atoms): 135 s on one H100.", "r²SCAN single points at the full cutoff, on the fine mesh with a search for lower electronic states, and on the coarse mesh, in our DFT code, 7 runs (95 to 96 atoms): 38 to 77 s each on one H100.", "single points in PBEsol, RPBE, optB86b-vdW, in our DFT code, 2 runs (95 to 96 atoms): 18 to 58 s each on one H100.", "a search for single sites' forms with the learned potential PET-OMat-S 1.0, which only proposes structures, 2 runs (95 to 96 atoms): 25 to 113 s each on 4 vCPUs (AMD EPYC).", "r²SCAN relaxations of one site, in our DFT code, 2 runs (95 to 96 atoms): 80 to 129 s each on 8 vCPUs (AMD EPYC)."]}